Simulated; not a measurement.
{"formula": "BaSrCa2", "space_group": "Cmcm", "property": "electric field gradients and quadrupole couplings", "method": {"name": "r²SCAN", "program": "dft", "known_error": "In our tests on 74 crystals, 83 quadrupole couplings of various elements lay typically 10% from the measured ones, and within 25% four times in five, though small ones can be far off."}, "notes": ["The gradients are for atoms at rest. Vzz is the tensor's principal value of largest size. A coupling is the size of eQVzz/h, for the isotope's tabulated quadrupole moment Q (Stone, IAEA, INDC(NDS)-0833, 2021)."], "caution": "Some of these results are doubtful; see the notes after them.", "values": {"sites": {"Ba": {"Vzz_1e21_V_per_m2": -1.18, "asymmetry": 0.82, "Vzz_axis": "along b", "isotope": "137Ba", "quadrupole_coupling_size_MHz": 6.72, "highest_NQR_line_MHz": 3.72}, "Sr": {"Vzz_1e21_V_per_m2": 0.88, "asymmetry": 0.22, "isotope": "87Sr", "quadrupole_coupling_size_MHz": 6.48, "highest_NQR_line_MHz": 1.08}, "Ca": {"Vzz_1e21_V_per_m2": -0.53, "asymmetry": 0.27, "isotope": "43Ca", "quadrupole_coupling_size_MHz": 0.521, "highest_NQR_line_MHz": 0.111}}}, "structure": {"cell": {"a": 8.446, "b": 14.501, "c": 6.794}, "sites": [["Ba", "4c", 0, 0.1622, 0.25], ["Sr", "4c", 0, 0.6624, 0.25], ["Ca", "8g", 0.2454, 0.4184, 0.25]], "relaxed_in": "r²SCAN", "starting_structure": "a calculated one from the Alexandria database"}, "ground_state": {"method": "r²SCAN", "program": "dft", "energy_above_hull_meV_per_atom": 0, "magnetic_order": "none", "kind_of_order_is_decided_in_this_method": false}, "notes_on_the_results": {"notes": ["At Sr and Ca, a coarser mesh of k-points may change the gradient by up to a quarter, or by 0.04 × 10²¹ V/m² where it is small.", "Where the asymmetry is near 1, Vzz's sign and axis say little.", "The remaining notes are on the crystal's structure and ground state.", "The crystal's relaxation moved far from the starting structure.", "No moments are counted, by the atomic spheres and the net moment, but the run that gives the ground state's energy is spin-polarised, which the real crystal may not be. Its spin density's absolute value adds up to 0.60 μB per atom. Other results here may be for a state without spin. A rougher run with a net moment of 1 μB held in the primitive cell lay 42 meV per atom lower, so a state with moments probably lies lower."]}, "run_times": {"this_property": ["r²SCAN single point with electric field gradients, 2 runs (8 atoms): 13 s (504 k-points) and 20 s (960 k-points) on 16 vCPUs (AMD EPYC)."]}}